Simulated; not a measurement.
{"formula": "Ag12ZnSn3", "space_group": "P4/mmm", "property": "Bader charges", "method": {"name": "r²SCAN, with Bader's analysis of the density", "program": "our DFT code", "known_error": "In our tests on over 100 crystals, our DFT code's and VASP's mean charges of an element differed by 0.01 e in the median, and by about 0.3 e at most, in perchlorates, where our DFT code's match a calculation with all the electrons."}, "notes": ["A Bader charge is not an oxidation state: in a salt it's usually smaller, and in an alloy it also counts how the atoms share the space.", "Our own script averages the atoms' charges, and gives any maximum of the density on a bond between two like atoms of a non-metal or metalloid to those atoms.", "Electrons between the atoms, as in an electride, count as an atom's unless the density has a maximum there.", "The values leave out spin–orbit coupling.", "The remaining notes are on the crystal's structure and ground state.", "r²SCAN puts grey tin, the reference for Sn, about 0.1 eV per atom too far below white tin, the metal (against the real difference in Mehl et al., arXiv:2010.07168). So a metal's formation energy can be about 0.1 eV too high for each Sn atom, as our fit to measured intermetallics also finds, with a wide scatter. That changes its energy above the hull only where elemental Sn is a competing phase."], "structure": {"cell": {"a": 4.227, "c": 16.352}, "sites": [["Ag", "1a", 0, 0, 0], ["Ag", "1b", 0, 0, 0.5], ["Ag", "2g", 0, 0, 0.2421], ["Ag", "4i", 0, 0.5, 0.1145], ["Ag", "4i", 0, 0.5, 0.3707], ["Zn", "1c", 0.5, 0.5, 0], ["Sn", "1d", 0.5, 0.5, 0.5], ["Sn", "2h", 0.5, 0.5, 0.243]], "relaxed_in": "r²SCAN", "starting_structure": "a calculated one from the Alexandria database"}, "values": {"mean_charges_e": {"Ag": -0.09, "Zn": 0.33, "Sn": 0.26}, "mean_basin_volumes_Å3": {"Ag": 18.0, "Zn": 14.0, "Sn": 20.6}}, "ground_state": {"method": "r²SCAN", "program": "our DFT code", "energy_above_hull_meV_per_atom": 42, "magnetic_order": "none"}, "run_times": {"this_property": ["Our DFT code, r²SCAN single point with Bader charges (16 atoms, 726 k-points): 18 s on 16 vCPUs (AMD EPYC)."]}}